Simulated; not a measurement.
{"formula": "NaCa2ReN4", "space_group": "Pmn2_1", "property": "electric field gradients and quadrupole couplings", "method": {"name": "r²SCAN", "program": "dft", "known_error": "In our tests on 74 crystals, 83 quadrupole couplings of various elements lay typically 10% from the measured ones, and within 25% four times in five, though small ones can be far off."}, "notes": ["The gradients are for atoms at rest. Vzz is the tensor's principal value of largest size. A coupling is the size of eQVzz/h, for the isotope's tabulated quadrupole moment Q (Stone, IAEA, INDC(NDS)-0833, 2021). A site's number counts its element's sites in the structure's order. The gradients are calculated with harder PAW data than usual, which can change the gradients at elements other than Re by about a tenth.", "Spin–orbit coupling is left out, which can move the gradients at and beside Re. In our tests it moved some heavy elements' by next to nothing, and Bi's in Bi₂Se₃ by over half.", "The remaining notes are on the crystal's structure and ground state.", "The gap in r²SCAN is typically 20 to 30% too narrow, by our tests."], "caution": "Some of these results are doubtful; see the notes after them.", "structure": {"cell": {"a": 7.893, "b": 6.257, "c": 5.289}, "sites": [["Na", "2a", 0, 0.1695, 0], ["Ca", "4b", 0.2433, 0.3109, 0.4998], ["Re", "2a", 0, 0.8206, 0.4574], ["N", "2a", 0, 0.1015, 0.5473], ["N", "2a", 0, 0.8157, 0.1192], ["N", "4b", 0.1964, 0.6842, 0.5486]], "relaxed_in": "r²SCAN", "starting_structure": "a calculated one from the Alexandria database"}, "values": {"sites": {"Na": {"Vzz_1e21_V_per_m2": 0.173, "asymmetry": 0.24, "isotope": "23Na", "quadrupole_coupling_size_MHz": 0.436, "highest_NQR_line_MHz": 0.22}, "Ca": {"Vzz_1e21_V_per_m2": 2.26, "asymmetry": 0.79, "isotope": "43Ca", "quadrupole_coupling_size_MHz": 2.23, "highest_NQR_line_MHz": 0.447}, "Re": {"Vzz_1e21_V_per_m2": 20.0, "asymmetry": 0.41, "Vzz_axis": "towards a neighbouring N", "isotope": "187Re", "quadrupole_coupling_size_MHz": 938, "highest_NQR_line_MHz": 273}, "N1": {"Vzz_1e21_V_per_m2": 0.72, "asymmetry": 0.68, "isotope": "14N", "quadrupole_coupling_size_MHz": 0.354, "highest_NQR_line_MHz": 0.325}, "N2": {"Vzz_1e21_V_per_m2": -0.7, "asymmetry": 0.8, "isotope": "14N", "quadrupole_coupling_size_MHz": 0.344, "highest_NQR_line_MHz": 0.327}, "N3": {"Vzz_1e21_V_per_m2": 1.19, "asymmetry": 0.57, "isotope": "14N", "quadrupole_coupling_size_MHz": 0.588, "highest_NQR_line_MHz": 0.525}}}, "ground_state": {"method": "r²SCAN", "program": "dft", "energy_above_hull_meV_per_atom": 0, "magnetic_order": "none"}, "notes_on_the_results": {"notes": ["By Löwdin's projections, Re's d orbitals hold 5.03 electrons, and dxy + dx²−y² − (dxz + dyz)/2 − dz² is +0.01, with z along the axis of Vzz. These counts move charge from anions to cations, so they compare only between sites with like neighbours, and to about 0.03 electron. A positive imbalance makes Vzz more positive, but uneven p orbitals, which aren't counted, often outweigh it.", "Where the asymmetry is near 1, Vzz's sign and axis say little."]}, "run_times": {"this_property": ["r²SCAN single point with electric field gradients (16 atoms, 144 k-points, 800 eV cutoff): 57 s on 4 vCPUs (AMD EPYC).", "r²SCAN single point (16 atoms, 144 k-points): 22 s on 4 vCPUs (AMD EPYC).", "Together these used 5.3 vCPU-minutes."]}}